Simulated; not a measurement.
{"formula": "Ag2GaAlTe4", "space_group": "I-4", "property": "spin–orbit splittings at the band edges", "method": {"name": "r²SCAN with spin–orbit coupling", "program": "dft", "known_error": "In our tests on 11 semiconductors with no atom heavier than tellurium, r²SCAN's split-off energies were typically 5% under the measured ones (in Carrier and Wei, arXiv:cond-mat/0403409), while its gaps are usually too narrow, and its spin splittings have had only one test against measurement (Sakano et al., arXiv:1205.3005)."}, "notes": ["The bands, and so the gap, were made self-consistent with spin–orbit coupling, with no atom moved.", "Coordinates of k are in the reciprocal axes of the conventional cell.", "The remaining notes are on the crystal's structure and ground state.", "r²SCAN+rVV10 puts Cu's and Ag's filled d levels too high, so such a compound's gap is typically 0.6 to 1.1 eV too narrow, and can close.", "With spin–orbit coupling a gap in r²SCAN+rVV10 is usually too narrow, so it needn't be nearer the real one than the gap without."], "structure": {"cell": {"a": 6.338, "c": 12.03}, "sites": [["Ag", "2a", 0, 0, 0], ["Ag", "2c", 0, 0.5, 0.25], ["Ga", "2b", 0, 0, 0.5], ["Al", "2d", 0, 0.5, 0.75], ["Te", "8g", 0.2304, 0.25, 0.6254]], "relaxed_in": "r²SCAN+rVV10", "starting_structure": "a calculated one from the Open Quantum Materials Database"}, "values": {"r²SCAN_gap_without_the_coupling_eV": 1.22, "r²SCAN_gap_with_the_coupling_eV": 1.05, "valence_top_at": "near k = (0.02, 0, 0)", "conduction_bottom_at": "Γ", "valence_split_off_energy_eV": 0.66, "valence_spin_splitting_meV": 18, "valence_spin_splitting_coefficient_α_eV_Å": 0.43, "conduction_spin_splitting_meV": 0, "conduction_spin_splitting_coefficient_α_eV_Å": 0.06}, "ground_state": {"method": "r²SCAN+rVV10", "program": "dft", "energy_above_hull_meV_per_atom": 1, "magnetic_order": "none"}, "notes_on_the_results": {"notes": ["Without the coupling, the valence edge at Γ has three levels within 182 meV. With it, the second pair of levels there lies 126 meV lower than the first, and the third 737 meV lower. That fits one threefold level which the crystal field has split, with a split-off energy of 658 meV, though the levels' orbitals weren't examined.", "Without the coupling, the conduction edge isn't a threefold level that lies clear of the other bands, so it gets no split-off energy.", "Spins at the valence edge: the band's two branches lie 18 meV apart. The edge lies 0.021 Å⁻¹ from Γ, where time reversal makes them meet, and 3.9 meV higher than the band there. Near Γ they part by 2αk, with a linear coefficient α of 0.43 eV Å across [0 0 1] and next to nothing along it. The spins turn the opposite way to k as k goes round the point, in Dresselhaus's pattern. Their component along any one axis makes up at most 50% of their squared length, with each direction of k weighted by its splitting squared.", "Spins at the conduction edge: the band's two branches lie within 1 meV of each other. Near Γ they part by 2αk, with a linear coefficient α of 0.06 eV Å across [0 0 1] and next to nothing along it. The spins turn the opposite way to k as k goes round the point, in Dresselhaus's pattern. Their component along any one axis makes up at most 50% of their squared length, with each direction of k weighted by its splitting squared."]}, "run_times": {"this_property": ["r²SCAN single point, 2 runs (8 atoms): 5 s (36 k-points) and 23 s (144 k-points) on 4 vCPUs.", "r²SCAN single point with band energies, 2 runs (8 atoms, 36 k-points): 17 s (bands at 18 k-points) and 47 s (bands at 62 k-points) on 4 vCPUs (Intel Xeon).", "r²SCAN+SOC single point with band energies (8 atoms, 36 k-points, with a search for the band edges): 66 s on 16 vCPUs (AMD EPYC).", "Together these used 24 vCPU-minutes."]}}